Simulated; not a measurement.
{"formula": "Ti2V2Mo3", "space_group": "R-3m", "property": "magnetic moments under pressure", "method": {"name": "r²SCAN, from cells of slightly less and more volume with the shape and atoms relaxed, at 0 K", "program": "dft", "known_error": "In our tests of r²SCAN on three strongly magnetic metals, the net moment's fall with pressure was within 12% of the measured one in two of them, but three times too small in YFe₂, and in 29 crystals whose d ln m/d ln V was 1 or more, another meta-GGA found no magnetic order in half, and typically differed by a factor of two in the rest."}, "notes": ["The remaining notes are on the crystal's structure and ground state.", "r²SCAN can give a metal moments that are too large, or that the real one lacks, and can choose the wrong order."], "structure": {"cell": {"a": 4.387, "c": 19.275}, "sites": [["Ti", "6c", 0, 0, 0.4258], ["V", "6c", 0, 0, 0.2872], ["Mo", "3a", 0, 0, 0], ["Mo", "6c", 0, 0, 0.1457]], "relaxed_in": "r²SCAN", "starting_structure": "a calculated one from the Alexandria database"}, "values": {"log_moment_slope_with_log_volume": 3.32, "hydrostatic_bulk_modulus_GPa": 175}, "ground_state": {"method": "r²SCAN", "program": "dft", "energy_above_hull_meV_per_atom": 38, "magnetic_order": "ferromagnetic"}, "notes_on_the_results": {"notes": ["With 2% less and more volume (steps of 0.02 in ln V), and the shape and atoms relaxed, in the same magnetic order, the pressure changes by +3.66 and −3.36 GPa, which is a bulk modulus of 175 GPa. Each 1% of volume changes a by 0.28% and c by 0.43%.", "The integral of the spin density's size, which is 0.66 μB per atom, changes by −6.57% when squeezed and by +6.73% when stretched, so d ln m/d ln V is 3.32. The net moment changes by −0.136 and +0.127 μB per formula unit."]}, "run_times": {"this_property": ["r²SCAN relaxation in a fixed cell, 5 runs (7 atoms, 864 k-points, spin-polarised): from 21 s (3 steps) to 43 s (2 steps) on 16 vCPUs (Intel Xeon), summing to 2.4 min."]}}